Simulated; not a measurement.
{"formula": "DyVO4", "space_group": "I4_1/amd", "property": "each d shell's own U and V, and the gap and moments with them", "method": {"name": "linear response for U and V, starting from the crystal as relaxed in r²SCAN", "program": "dft", "settings": {"element": "V"}, "run_in": "PBEsol+U+V", "as_run": ["The DFT code calculated U and V by linear response in PBEsol, without spin and with no atom moved, and repeated that until they were self-consistent."], "by_quantity": ["band gap: PBEsol with its own U and V"], "in_general": "U, the repulsion within a d shell, and V, that with the ligands' p shells, come from their occupations' response to shifted levels, self-consistently in PBEsol, on the ground state's structure and magnetic order. A U belongs to its functional and orbitals, here the 2+ ions'. Gaps missed measured ones by 0.7 eV on average. A 3d oxide's valence top can be falsely O p, as in LiCoO₂. The DFT code calculates the states, their responses and each U and V. Our own scripts take means, gaps and orbitals' shares from its outputs, and the middle of any V that it gives only as a range.", "caveats": ["U and V are calculated, but the orbitals on which they act were chosen here partly for giving gaps nearer to some measured ones, perhaps including this crystal's.", "Our PAW files hold the 4f electrons of Dy in the core, as those of a trivalent ion, so its 4f moments and levels are left out unless a method treats that shell by name."]}, "notes": ["The DFT code calculated U and V by linear response in PBEsol, without spin and with no atom moved, and repeated that until they were self-consistent."], "values": {"mean_U_by_linear_response_in_eV": 6.45, "mean_V_to_the_ligands_by_linear_response_in_eV": 1.34, "band_gap_by_PBEsol+U+V_in_eV": 3.75, "largest_moment_of_an_atom_by_PBEsol+U+V_in_μB": 0, "d_share_of_the_valence-band_top_by_PBEsol+U+V_in_%": 0}, "structure": {"origin_choice": 2, "cell": {"a": 7.121, "c": 6.269}, "sites": [["Dy", "4a", 0, 0.75, 0.125], ["V", "4b", 0, 0.25, 0.375], ["O", "16h", 0, 0.066, 0.2007]], "relaxed_in": "r²SCAN", "starting_structure": "a measured one from the Crystallography Open Database"}, "notes_on_the_results": {"notes": ["U: V 6.45 eV. V: V–O 1.34 eV at 1.71 Å.", "Raising the d levels of one V atom drives electrons out of its shell at 0.455 per eV with the potential held, and at 0.123 once the other electrons have responded. U is roughly the difference of those two rates' reciprocals.", "Occupations of the natural d orbitals, out of 1: V, 3.09 electrons, 0.35 × 2, 0.33, 0.27, 0.25 of each spin.", "Band gap: U and V give 3.75 eV, the same U alone gives 3.33 eV, and plain PBEsol gives 2.93 eV.", "Within 0.3 eV of the k-mesh's band edges, the valence band is 98% O p, and the conduction band 68% V d, 3% O p and 29% other orbitals. Here d is counted on the 2+ ions' orbitals, and the other orbitals are all the rest, such as s bands and the other cations' empty shells."]}, "run_times": {"this_calculation": ["PBEsol+U+V self-consistent Hubbard parameters by DFPT with ground states and bands (12 atoms, 2×2×2 k-mesh, 16-point q-mesh): 3.5 min on 4 vCPUs (Intel Xeon)."]}}